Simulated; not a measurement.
{"formula": "RbYbP4O12", "space_group": "P2_1/c", "property": "band gap", "method": {"name": "HSE06, without phonons or spin–orbit coupling", "program": "dft", "known_error": "We have no test on such magnets, and in our tests on 44 magnetic insulators of 3d metals HSE06 missed the measured gap by 0.7 eV on average."}, "notes": ["Spin–orbit coupling, which is left out, splits a partly filled f shell, and may change this gap markedly.", "Coordinates of k are in the reciprocal axes of the conventional cell.", "The remaining notes are on the crystal's structure and ground state.", "r²SCAN binds trivalent Yb too weakly, by about 0.6 eV for each Yb atom beyond its usual error, and divalent YbCl₂ by 0.4, in our tests against measurement. It also puts Yb's filled 4f levels too high, which narrows the gap of a compound of divalent Yb or closes it.", "r²SCAN can choose the wrong magnetic order, or give one to a crystal that really has none."], "caution": "The crystal's structure or ground state is in some doubt; see the notes after the results.", "values": {"band_gap_eV": 5.02, "gap_type": "direct", "valence_top_at": "Γ", "conduction_bottom_at": "Γ", "least_direct_gap_eV": 5.02, "band_gap_with_spin_orbit_eV": null}, "structure": {"cell": {"a": 10.23, "b": 8.811, "c": 12.694, "beta": 124.17}, "sites": [["Rb", "4e", 0.2344, 0.0619, 0.0434], ["Yb", "4e", 0.3159, 0.727, 0.8169], ["P", "4e", 0.0246, 0.0244, 0.2791], ["P", "4e", 0.1988, 0.6123, 0.024], ["P", "4e", 0.3261, 0.1712, 0.3679], ["P", "4e", 0.3892, 0.0919, 0.7419], ["O", "4e", 0.0369, 0.5511, 0.9001], ["O", "4e", 0.0725, 0.5859, 0.7173], ["O", "4e", 0.1347, 0.5938, 0.3022], ["O", "4e", 0.155, 0.157, 0.3447], ["O", "4e", 0.1638, 0.7147, 0.0986], ["O", "4e", 0.2676, 0.0472, 0.5962], ["O", "4e", 0.2798, 0.2101, 0.7554], ["O", "4e", 0.2988, 0.671, 0.9822], ["O", "4e", 0.3709, 0.0265, 0.3358], ["O", "4e", 0.4237, 0.5425, 0.3246], ["O", "4e", 0.4303, 0.2442, 0.4942], ["O", "4e", 0.4759, 0.6768, 0.7433]], "relaxed_in": "r²SCAN", "starting_structure": "a measured one from the Crystallography Open Database"}, "ground_state": {"method": "r²SCAN", "program": "dft", "energy_above_hull_meV_per_atom": 0, "band_gap_eV": 1.09, "band_gap_with_spin_orbit_eV": 0.84, "magnetic_order": "ferromagnetic", "kind_of_order_is_decided_in_this_method": false}, "notes_on_the_results": {"notes": ["Both edges belong to the minority spin.", "The conduction bands are as low at the zone-boundary point k = (0.5, 0, 0), to within 0.01 eV.", "HSE06 with spin–orbit coupling isn't set up here for magnets. The change that the coupling makes in r²SCAN would leave a gap of 4.77 eV, but what it does to this partly filled shell there needn't hold in HSE06.", "The remaining notes are on the crystal's structure and ground state.", "The magnetic order is undecided, since the lowest states are too close to rank with confidence.", "The ground state's band edges weren't searched for again with spin–orbit coupling, so its gap with that may be too wide."]}, "run_times": {"this_property": ["HSE06 single point with band energies (72 atoms, 6 k-points, bands at 6 k-points, spin-polarised): 69 min on 32 vCPUs (AMD EPYC)."]}}